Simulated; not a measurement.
{"formula": "TiTe2", "space_group": "P-3m1", "property": "relaxed structure and ground state", "method": {"name": "HSEsol", "program": "dft", "in_general": "The crystal is relaxed with density functional theory in a plane-wave PAW code, using HSEsol, a hybrid of PBEsol with a quarter of exact exchange at short range, with spin. DFT starts from a learned potential's guess (PET-MAD or PET-OMat) where that lies near the starting structure, and from the starting structure too where the guess goes far. A few collinear magnetic orders are tried wherever a moment survives, and the relaxation keeps the starting symmetry unless such an order lowers it. All this is at 0 K, for perfectly ordered crystals, without zero-point energy, spin–orbit coupling, a Hubbard U or long-range dispersion forces. Here r²SCAN relaxes each crystal first and searches its magnetic orders. HSEsol then relaxes it again on a coarser k-mesh, and its energy is corrected to the usual mesh by the change that r²SCAN shows between the two. In HSE06, where we tested it, that leaves an error of about 2 meV per atom in an insulator, and up to 20 in a metal. Where both functionals give a crystal no moments and a gap of over 0.15 eV, and r²SCAN shows that the coarser mesh displaces its structure, that is corrected in the same way.", "caveats": ["HSEsol keeps HSE06's screening length, which HSE06's authors chose partly by its agreement with 13 solids' measured band gaps."]}, "notes": ["HSEsol began from r²SCAN's result, and ran on a coarser k-mesh. Its energy is corrected to the usual mesh by the change that r²SCAN shows between the two, which in a metal leaves it uncertain by 5 to 20 meV per atom."], "values": {"volume_Å3_per_atom": 26.17, "density_g_per_cm3": 6.41, "formation_energy_eV_per_atom": -0.837, "band_gap_eV": 0.0, "magnetic_order": "none"}, "structure": {"cell": {"a": 3.735, "c": 6.496}, "sites": [["Ti", "1a", 0, 0, 0], ["Te", "2d", "1/3", "2/3", 0.2587]], "relaxed_in": "HSEsol", "starting_structure": "a measured one from the Crystallography Open Database", "before_relaxation": {"space_group": "P-3m1", "cell": {"a": 3.777, "c": 6.498}, "sites": [["Ti", "1a", 0, 0, 0], ["Te", "2d", "1/3", "2/3", 0.2628]]}}, "measured": ["Measured at an unlisted temperature: a = 3.777 Å and c = 6.498 Å (Arnaud and Chevreton, Journal of Solid State Chemistry, 1981; COD 1008063). The relaxed volume is 2.2% smaller. In the measured cell, the relaxed fractional coordinates put every atom within 0.03 Å of its measured place."], "notes_on_the_results": {"notes": ["Relaxed TiTe₂: space group P-3m1, 3 atoms in the primitive cell, 26.17 Å³ per atom, 6.41 g/cm³", "Neighbours: Ti has 6 Te at 2.73 Å [TiTe₆ octahedron, angles 86 to 94°]. Te has 3 Ti at 2.73 Å. The shortest Ti–Ti distance is 3.74 Å.", "The strongest bonds, judged by their lengths, form layers, and the shortest contact between those is Te–Te at 3.81 Å.", "Formation energy: −0.837 eV per atom, from ω-Ti (space group P6/mmm, ferrimagnetic in the lowest state that our search found in HSEsol, unlike the real metal; HSEsol puts this form 27 meV per atom lower than hcp Ti) and trigonal Te (space group P3_121).", "Magnetism: no moments. No lower state with moments came from a search in r²SCAN, or from a start with high spins in HSEsol.", "r²SCAN had relaxed the crystal to 28.83 Å³ per atom.", "Band gap (HSEsol): none, so it is a metal."]}, "run_times": {"this_calculation": ["r²SCAN single point, 6 runs (3 atoms): from 3 s (405 k-points, light settings) to 11 s (3,240 k-points) on 4 vCPUs (AMD EPYC), summing to 32 s.", "r²SCAN relaxation, 2 runs (3 atoms, 576 k-points, spin-polarised): 15 s (7 steps) and 19 s (9 steps) on 4 vCPUs (AMD EPYC).", "r²SCAN relaxation (3 atoms, 3,000 k-points, 4 steps): 10 s on 16 vCPUs (AMD EPYC).", "HSEsol single point, 4 runs (3 atoms, 320 k-points): from 45 s to 3.4 min (spin-polarised) on 16 vCPUs, summing to 6.7 min.", "PBEsol+U single point, 3 runs (3 atoms, 36 k-points, spin-polarised): 3 to 4 s each on 4 vCPUs (AMD EPYC), summing to 10 s.", "PBEsol+U search for the lowest filling of the orbitals (3 atoms, 36 k-points, spin-polarised, light settings): 10 s on 4 vCPUs (AMD EPYC).", "PBEsol+U single point, 3 runs (3 atoms, 36 k-points, spin-polarised): 4 to 5 s each on 4 vCPUs (AMD EPYC), summing to 13 s.", "HSEsol relaxation, 2 runs (3 atoms): 89 s (375 k-points, 5 steps) and 4.2 min (320 k-points, 10 steps) on 16 vCPUs (AMD EPYC).", "Together these used 3.4 vCPU-hours."]}}